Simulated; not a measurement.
{"formula": "SrCa3Cu2O6", "space_group": "Cm", "property": "Raman spectrum", "method": {"name": "harmonic modes at Γ, from force constants by displacements in r²SCAN", "program": "The DFT code, with our own scripts for the modes and their symmetries", "known_error": "In our tests on 11 magnets with a gap, ten of them with a U, half of 62 measured Raman lines were met within 1.2%, and nine in ten within 3.8%."}, "notes": ["Only a few kinds of bond are examined in naming a mode's motion, so it may also stretch others.", "The magnetic order has less symmetry than the atoms, and the modes are averaged over its domains, so any splitting that it causes is left out.", "Scattering by magnons is left out.", "The remaining notes are on the crystal's structure and ground state.", "r²SCAN can choose the wrong magnetic order, or give one to a crystal that really has none."], "caution": "The crystal's structure or ground state is in some doubt; see the notes after the results.", "structure": {"cell": {"a": 12.707, "b": 3.81, "c": 6.638, "beta": 105.09}, "sites": [["Sr", "2a", 0, 0, 0], ["Ca", "2a", -0.0013, 0, 0.4995], ["Ca", "2a", 0.2966, 0, 0.1508], ["Ca", "2a", 0.2977, 0, 0.6468], ["Cu", "2a", 0.6478, 0, 0.8145], ["Cu", "2a", 0.6495, 0, 0.334], ["O", "2a", 0.1521, 0, 0.3342], ["O", "2a", 0.151, 0, 0.816], ["O", "2a", 0.4887, 0, 0.2563], ["O", "2a", 0.4881, 0, 0.7321], ["O", "2a", 0.8043, 0, 0.9033], ["O", "2a", 0.8082, 0, 0.4039]], "relaxed_in": "r²SCAN", "starting_structure": "a calculated one from the Materials Project"}, "values": {"lines_allowed_by_symmetry": 33, "strongest_line_cm-1": null, "strongest_line_percent_of_area": null, "strongest_line_efficiency_1e-9_per_cm_per_sr": null, "total_efficiency_1e-9_per_cm_per_sr": null, "lines": [{"frequency_cm-1": 120, "symmetry": "A′", "kinetic_energy_and_motion": "Cu 77%"}, {"frequency_cm-1": 133, "symmetry": "A″", "kinetic_energy_and_motion": "Sr 53%, Ca 25%"}, {"frequency_cm-1": 142, "symmetry": "A′", "kinetic_energy_and_motion": "Sr 39%, O 35%"}, {"frequency_cm-1": 142, "symmetry": "A″", "kinetic_energy_and_motion": "Cu 36%, Ca 27%, Sr 19%"}, {"frequency_cm-1": 150, "symmetry": "A″", "kinetic_energy_and_motion": "Ca 68%, Cu 22%"}, {"frequency_cm-1": 162, "symmetry": "A′", "kinetic_energy_and_motion": "O 50%, Cu 25%, Ca 22%"}, {"frequency_cm-1": 163, "symmetry": "A′", "kinetic_energy_and_motion": "Ca 44%, Cu 42%"}, {"frequency_cm-1": 181, "symmetry": "A″", "kinetic_energy_and_motion": "Ca 96%"}, {"frequency_cm-1": 183, "symmetry": "A′", "kinetic_energy_and_motion": "Sr 39%, Ca 32%, Cu 17%"}, {"frequency_cm-1": 187, "symmetry": "A′", "kinetic_energy_and_motion": "Cu 46%, Ca 21%, O 19%"}, {"frequency_cm-1": 193, "symmetry": "A″", "kinetic_energy_and_motion": "Ca 53%, Cu 29%"}, {"frequency_cm-1": 213, "symmetry": "A′", "kinetic_energy_and_motion": "Ca 63%, O 22%"}, {"frequency_cm-1": 229, "symmetry": "A′", "kinetic_energy_and_motion": "O 71%, Ca 25%"}, {"frequency_cm-1": 247, "symmetry": "A′", "kinetic_energy_and_motion": "Ca 47%, Cu 34%"}, {"frequency_cm-1": 280, "symmetry": "A′", "kinetic_energy_and_motion": "Ca 57%, O 20%, Sr 18%"}, {"frequency_cm-1": 286, "symmetry": "A′", "kinetic_energy_and_motion": "Ca 59%, O 28%"}, {"frequency_cm-1": 290, "symmetry": "A′", "kinetic_energy_and_motion": "Ca 53%, O 41%"}, {"frequency_cm-1": 305, "symmetry": "A′", "kinetic_energy_and_motion": "Ca 51%, O 43%"}, {"frequency_cm-1": 311, "symmetry": "A′", "kinetic_energy_and_motion": "O 77%, Ca 17%"}, {"frequency_cm-1": 313, "symmetry": "A″", "kinetic_energy_and_motion": "O 90%"}, {"frequency_cm-1": 324, "symmetry": "A″", "kinetic_energy_and_motion": "O 93%"}, {"frequency_cm-1": 339, "symmetry": "A″", "kinetic_energy_and_motion": "O 85%"}, {"frequency_cm-1": 361, "symmetry": "A′", "kinetic_energy_and_motion": "O 75%, Ca 18%"}, {"frequency_cm-1": 361, "symmetry": "A″", "kinetic_energy_and_motion": "O 87%"}, {"frequency_cm-1": 383, "symmetry": "A′", "kinetic_energy_and_motion": "O 84%"}, {"frequency_cm-1": 393, "symmetry": "A′", "kinetic_energy_and_motion": "O 89%"}, {"frequency_cm-1": 410, "symmetry": "A′", "kinetic_energy_and_motion": "O 85%"}, {"frequency_cm-1": 462, "symmetry": "A′", "kinetic_energy_and_motion": "O 93%; stretches Cu–O"}, {"frequency_cm-1": 475, "symmetry": "A′", "kinetic_energy_and_motion": "O 95%; stretches Cu–O"}, {"frequency_cm-1": 510, "symmetry": "A′", "kinetic_energy_and_motion": "O 92%; stretches Cu–O"}, {"frequency_cm-1": 544, "symmetry": "A′", "kinetic_energy_and_motion": "O 93%; stretches Cu–O"}, {"frequency_cm-1": 626, "symmetry": "A″", "kinetic_energy_and_motion": "O 86%; stretches Cu–O"}, {"frequency_cm-1": 631, "symmetry": "A″", "kinetic_energy_and_motion": "O 86%; stretches Cu–O"}], "optical_modes_by_where_symmetry_allows_them": {"Raman and infrared": "22A′ + 11A″"}}, "ground_state": {"method": "r²SCAN", "program": "dft", "energy_above_hull_meV_per_atom": 11, "magnetic_order": "antiferromagnetic"}, "notes_on_the_results": {"notes": ["The lines' areas aren't calculated. The DFT code gives a magnet's only in a GGA, and in PBEsol without a U this one doesn't keep its moments.", "A separate calculation of its harmonic spectrum, by frozen waves, found no imaginary mode at its own wavevectors.", "The remaining notes are on the crystal's structure and ground state.", "Without a U, the gap in r²SCAN of a compound with moments on an open d shell can be several times too narrow."]}, "run_times": {"this_property": ["r²SCAN finite-difference Γ-point phonons with their ground state (24 atoms, 80 k-points, spin-polarised): 15 min on 16 vCPUs (AMD EPYC).", "PBEsol single point (24 atoms, 36 k-points, spin-polarised): 31 s on 16 vCPUs (Intel Xeon).", "Together these used 4.1 vCPU-hours."]}}